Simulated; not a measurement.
{"formula": "Na2TeO3", "space_group": "P2_1/c", "property": "Seebeck coefficient against doping and temperature", "of": {"carriers": "holes"}, "method": {"name": "Boltzmann equation at a constant relaxation time, on r²SCAN's bands with spin–orbit coupling", "program": "The DFT code and BoltzTraP2 26.3.1", "known_error": "In our only tests with gaps over 1 eV in r²SCAN, on three oxides and TiCoSb, whose gaps reach 2.2 eV, it fell short of all 14 measured coefficients, typically by a third. Our checks add no k-points between the lines that a note describes, so a value can occasionally be off by several times what they show, above all where many bands cross near an edge, as in a supercell."}, "notes": ["Each mass is that of one parabolic band with as many holes and the same conductivity or Seebeck coefficient.", "The values without an axis are for grains of all orientations side by side. In so low a symmetry the axes are the conductivity's principal ones, which are found anew at each doping and temperature.", "While one sign of carrier conducts, the coefficient depends on how the relaxation time changes with energy, and not on its length. The second set of values has scattering in proportion to the density of states, which in doped crystals missed measurements by more, nearly always falling short, and sometimes had the wrong sign.", "The highest power factor is sought among the dopings of 10¹⁷ to 10²¹ per cm³ that give the coefficient the carriers' own sign, and leave the Fermi level within 0.5 eV of the gap.", "Doping only moves the Fermi level in the static crystal's bands, which is crude at 10²¹ per cm³. Phonon drag and polarons are left out, and whether the crystal can be so doped or so heated isn't calculated.", "The remaining notes are on the crystal's structure and ground state.", "The gap in r²SCAN is typically 20 to 30% too narrow, by our tests."], "caution": "The crystal's structure or ground state is in some doubt; see the notes after the results.", "structure": {"cell": {"a": 4.937, "b": 10.231, "c": 6.84, "beta": 91.95}, "sites": [["Na", "4e", 0.2435, 0.2468, 0.4051], ["Na", "4e", 0.2549, 0.5866, 0.8589], ["Te", "4e", 0.2387, 0.5825, 0.3327], ["O", "4e", 0.14, 0.0954, 0.1501], ["O", "4e", 0.2511, 0.0631, 0.6645], ["O", "4e", 0.2719, 0.7164, 0.145]], "relaxed_in": "r²SCAN", "starting_structure": "a measured one from the Crystallography Open Database"}, "values": {"net_doping_per_cm3": [1e+18, 1e+19, 1e+20, 1e+21], "seebeck_coefficient_microvolt_per_K": {"300 K": [563, 366, 179, 43], "600 K": [651, 453, 258, 92], "900 K": [704, 505, 309, 130]}, "seebeck_coefficient_with_scattering_by_density_of_states_microvolt_per_K": {"300 K": [512, 315, 132, 6], "600 K": [596, 398, 204, 36], "900 K": [646, 448, 251, 70]}, "seebeck_coefficient_by_axis_microvolt_per_K": {"best conducting": {"300 K": [569, 372, 185, 53], "600 K": [658, 460, 266, 96], "900 K": [708, 509, 313, 129]}, "second": {"300 K": [566, 368, 180, null], "600 K": [642, 444, 248, 105], "900 K": [688, 490, null, 148]}, "third": {"300 K": [552, 354, 167, 44], "600 K": [648, 450, 257, null], "900 K": [null, null, null, 111]}}, "conductivity_over_relaxation_time_1e18_per_ohm_m_s": {"300 K": [0.022, 0.22, 2.1, 14], "600 K": [0.018, 0.18, 1.7, 13], "900 K": [0.014, 0.14, 1.4, 11]}, "conductivity_over_relaxation_time_by_axis_1e18_per_ohm_m_s": {"best conducting": {"300 K": [0.029, 0.28, 2.7, 21], "600 K": [0.024, 0.24, 2.3, 18], "900 K": [0.019, 0.19, 1.9, 15]}, "second": {"300 K": [0.02, 0.19, 1.9, 12], "600 K": [0.015, 0.15, 1.5, 9.7], "900 K": [0.011, 0.11, 1.1, 8.9]}, "third": {"300 K": [0.019, 0.19, 1.7, 11], "600 K": [0.014, 0.14, 1.3, 9.6], "900 K": [0.011, 0.11, 1.1, 7.8]}}, "fermi_level_below_the_valence_band_top_eV": {"300 K": [-0.11, -0.05, 0.02, 0.17], "600 K": [-0.27, -0.15, -0.03, 0.15], "900 K": [-0.47, -0.29, -0.1, 0.12]}, "conductivity_mass_in_electron_masses": {"300 K": [1.3, 1.3, 1.3, 2.0], "600 K": [1.6, 1.6, 1.7, 2.2], "900 K": [2.0, 2.0, 2.1, 2.6]}, "seebeck_mass_in_electron_masses": {"300 K": [1.7, 1.7, 1.7, 1.5], "600 K": [1.7, 1.7, 1.7, 1.6], "900 K": [1.7, 1.7, 1.7, 1.7]}, "highest_power_factor_over_relaxation_time_1e10_W_per_m_K2_s": {"300 K": 6.9, "600 K": 14, "900 K": 20}, "doping_at_that_power_factor_per_cm3": {"300 K": 1e+20, "600 K": 3e+20, "900 K": 5e+20}, "seebeck_coefficient_at_that_power_factor_microvolt_per_K": {"300 K": 154, "600 K": 168, "900 K": 174}, "gap_of_these_bands_eV": 3.65}, "ground_state": {"method": "r²SCAN", "program": "dft", "energy_above_hull_meV_per_atom": 0, "magnetic_order": "none"}, "notes_on_the_results": {"notes": ["The bands have a gap of 3.65 eV, against a gap of 3.69 eV without spin–orbit coupling.", "Within 0.3 eV of their top, the valence bands have maxima at a point near k = (0.47, 0, −0.2) (2 valleys). Here k is in the reciprocal axes of the conventional cell. Valleys with a barrier of under 15 meV between them count as one. Where two bands cross, the interpolation can make the crossing look like a valley.", "The sums count the calculated bands' states within 1.2 eV of the band edges, with BoltzTraP2's limit on the Fermi function's argument (fd._FD_XMAX) set to 60. For the second set, our script finds the mean squared velocity at each energy in bins of 0.005 meV, on up to eight randomly shifted k-meshes.", "BoltzTraP2 interpolated the bands from 430 k-points that symmetry leaves distinct, and misses further points near the edges by about 1 meV. The crystal's lattice planes lie up to 10.2 Å apart, so each k-point near a band edge was put on a line of 12 across the zone, at right angles to those planes. As a check, the sums were repeated with lines of half as many, and with a Fourier series that is smoother from one line to the next, each time with other random shifts. That changes the given tables of Seebeck coefficients and conductivities by 5% or less, with a coefficient's size taken as at least 86 μV/K and at most 500. Any that it changes by over 5%, or doesn't give, is null, as is an axis's coefficient wherever its conductivity is. So is any mass or power factor that rests on one, or itself changes by over 10%, or whose best doping isn't settled.", "The remaining notes are on the crystal's structure and ground state.", "Learned potentials relaxed some other structures of this formula and put them higher, and DFT didn't calculate them, so one may still be lower."]}, "run_times": {"this_property": ["r²SCAN+SOC single point with band energies, 3 runs (24 atoms, 36 k-points): from 36 s (bands at 10 k-points) to 2.1 min (bands at 137 k-points) on 16 vCPUs (Intel Xeon), summing to 3.4 min.", "r²SCAN+SOC single point with band energies, 2 runs (24 atoms, 36 k-points): 2.7 min (bands at 138 k-points) and 5.3 min (bands at 137 k-points) on 16 vCPUs (Intel Xeon).", "BoltzTraP2, band interpolation and Boltzmann transport, 3 runs (24 atoms, 12 bands): from 12 s (430 irreducible k-points) to 15 s (244 irreducible k-points) on 4 vCPUs (AMD EPYC), summing to 42 s.", "BoltzTraP2, band interpolation and search for valleys (24 atoms, 12 bands, 161 irreducible k-points): 3 s on 4 vCPUs (AMD EPYC).", "Together these used 3.1 vCPU-hours."]}}